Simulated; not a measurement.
{"title": "A matched pair for the selective deposition of HfO₂: HfCl₄, with Hthd as the inhibitor, on Cu(111) and on HfO₂", "precursor": "HfCl₄ [hafnium tetrachloride]", "inhibitor": "Hthd [2,2,6,6-tetramethyl-3,5-heptanedione (enol)]", "co-reactant": "H₂O [water]", "series": ["Selective deposition: HfCl₄ [hafnium tetrachloride], after each inhibitor, on two surfaces. The first is bare Cu(111), and the second is amorphous HfO₂ with 6.7 OH per nm²"], "method": "Plane-wave PAW DFT, on periodic slabs. Learned potentials quenched any glass and proposed the poses and paths, and r²SCAN+rVV10 refined the lowest, so it gives the structures, bond lengths and charges. The other functionals' energies are single points on those structures, with hybrids only where the slab has a gap. A lower pose or path may exist, and only a few sorts of first reaction were searched. On a layer those were up to three sorts at what is left of the surface, and one attack on the inhibitor.", "known_errors": "Such calculations failed our test of whether they predict a measured selectivity. A kinetic rule, which we fixed beforehand, turned their energies into a call of growth on one surface, on the other, or with no selectivity. It was right for 22 of 50 published cases (44%), where always saying “no selectivity” is right for 25. Of the 25 selective cases it got 6 and had 3 backwards, and it called 9 of the other 25 selective. Where all the functionals agreed it was right for 19 of 38. On 24 further cases it got 11, as does that same guess. This tests the slabs, the energies and that rule together, and says nothing of any one energy's accuracy. The simpler comparisons of rates that are given here weren't tested themselves, and neither they nor the methods' agreement should be read as a forecast of whether or where a film grows. Each surface is one small, ideal patch, which is taken to stay as it is. A rate is that of the most reactive site that was found, however scarce, so a face with few such sites can seem as reactive as one with many. Steps, grain boundaries, dirt, later reactions, the precursor's decomposition in the gas and the growth of nuclei are left out, so a ratio of first steps' rates isn't a film's selectivity. This method's transition states missed our check against measurements: r²SCAN+rVV10 put 18 of 19, mostly of small molecules on silicon and metals, lower against the gas than experiments do, and was off by 0.38 eV on average (76% of their mean size, or 3.7 decades in a rate at 250 °C), and rev-vdW-DF2 by 0.30 eV (59%). A second check judged r²SCAN+rVV10's mean errors by pass marks that we fixed beforehand. Its measurements are mostly of small molecules, and its desorptions mostly of weakly bound ones, near 200 K. The 55 free-energy barriers to desorption from metals were 22% off, mostly too high, which passes, but is no better than guessing one value for all (rev-vdW-DF2 was 30% off, mostly too low, and misses). Without Au and Ag r²SCAN+rVV10's error is 32%, which would miss. The 31 on bare oxides and graphite were 18% off, which passes (rev-vdW-DF2 was 29% off, and misses). The 20 prefactors of desorption were 1.5 decades off, mostly too high, which only just passes, but is no better than guessing one value for all. The 16 free-energy barriers to a first reaction on metals were 26% off, mostly too low, which misses (rev-vdW-DF2 was 26% off, mostly too low, and misses). The 14 free-energy barriers to a layer's decomposition on metals were 51% off, mostly too high, which misses, and is no better than guessing one value for all (rev-vdW-DF2 was 50% off, and misses). The worst was four times too high, in a perfect layer that left its fragments no free site, and 3 more layers gave no value. The 10 chances that a precursor reacts at a collision were 4.2 decades off, too high in 8, which misses, and is no better than guessing one value for all (rev-vdW-DF2 was 4.0 decades off, too high in 8, and misses). About half of those references are our estimates from the dose that saturates a face, whereas the calculation is for its best site. The 12 chances that H₂ or CH₄ reacts at a collision with a metal were 1.6 decades off, too high in 12, which passes (rev-vdW-DF2 was 1.0 decades off, too high in 10, and passes). The 43 full layers' densities were 27% off, which misses. On metals the outcome was right for 42 of 43 molecules that react on heating, and 18 of 27 that leave whole, which misses. Another 5 of its slowest cases hadn't ended. No rate was checked for a precursor of Mo, Ru or Hf, on a native oxide, or for any precursor on a layer.", "definitions": "Energies are electronic ones, in eV, with no zero-point term. A binding energy, a top and a reaction energy count from the surface and the molecule apart, and are negative where they lie lower. A reaction's top is its highest saddle, or what stands in for one, and its products may lie higher still. Its barrier is that top above the whole molecule's bound state, as it's given. No barrier was searched between that state and the gas or a path's start, so the desorption barrier is taken as the binding's size. A reaction's values are those of the site where its path was followed, and its product may lie lower at another. A table of the fastest reaction's rates takes each method's own fastest at each temperature. But on a layer each reaction's way in from the gas was followed too, and gives the top where it's the harder step. A layer's loss counts from the intact layer, with any co-reactant apart. It's that of one of the better-held molecules, so a weaker one may go sooner, and the last ones later. A method that has no value for it is given r²SCAN+rVV10's in the fates. Those and the uptakes are a freshly dosed layer's, before any co-reactant. A star marks what is bound to the surface, and ·H a molecule or ligand that has taken up a hydrogen.", "rates": {"about": "Rates are by transition-state theory, from each named method's energies on r²SCAN+rVV10's structures, with a value for each temperature. The spread is the range of the methods' logarithms. rev-vdW-DF2 and optB88-vdW are close kin, so their agreement shows little. Gases are ideal, with their translation, rigid rotation, symmetry number and spin. Calculated vibrations are r²SCAN+rVV10's harmonic ones, of the whole molecule and of the surface's light atoms that it engages. A small imaginary one counts as real, and any under 50 cm⁻¹ is raised to that. Vibrations from the clean face are r²SCAN+rVV10's harmonic ones for the same sort of state without the inhibitor, so they leave out any entropy that crowding takes. Estimated vibrations come from a rule of ours, which turns a gas's rigid motions into soft vibrations and is fitted to calculated ones, so their prefactors are only typical ones. On 919 calculated states, most of them outside that fit, it misses the free energy's thermal part by 12% on average (about 13-fold in a rate at 280 °C), and by far more with bulky ligands, so it's shifted to match a like calculated state where there is one. Every site is taken to cover 0.2 nm², to match the calculated one, to ignore its neighbours and to trap each molecule that strikes it while it's empty. Desorption follows from that by detailed balance. “At once” marks a constant over kT/h, about 10¹³ s⁻¹, where this theory fails and no spread is given. A reaction's rate is how fast an unreacted site is converted for good, if that were its only reaction. A product can fall back until its by-product leaves, or until a further step uses it up, which is assumed to take a second. Only the time that a site spends unreacted is counted, so a rate can exceed that step's. A layer's group that leaves as a molecule counts as lost only once it's in the gas. An H atom that splits off an arriving molecule on a metal is assumed not to return. The rate includes the wait for a molecule, so it can't exceed the collisions, and methods that all reach that limit may still differ on the barrier. Tunnelling, other conformers and a weakly bound molecule's free gliding are left out, so the spread isn't the whole error. These are single steps on an ideal face, and not rates of growth.", "celsius": [150, 250, 350], "pressures_Pa": {"precursor": 10, "inhibitor": 100, "co-reactant": 100}}, "surfaces": {"Cu(111)": {"is": "bare Cu(111)", "work_function_eV": {"r²SCAN+rVV10": 4.93}}, "HfO₂": {"is": "amorphous HfO₂ with 6.7 OH per nm²", "note": "This is one patch of 1.2 nm² of one glass, whose sites differ from each other and from other patches'.", "slab's_band_edges_from_the_vacuum_eV": {"r²SCAN+rVV10": {"highest_filled": -5.69, "lowest_empty": -1.4}, "HSE06-D3(BJ)": {"highest_filled": -6.39, "lowest_empty": -1.07}}}}, "precursor_on_the_clean_surfaces": {"Cu(111)": {"cell": "0.88 nm², 64 atoms before the gas, 4×4 k-points and 510 eV", "whole_molecule": {"held_by": "4 bonds between its Hf and the face's Cu and 3 bonds between its Cl and the face's Cu", "shortest_distances_Å": {"its Hf to the face's Cu": 2.51, "its Cl to the face's Cu": 2.43}, "its_most_stretched_bond": "Hf–Cl, by 8%", "bader_charge_of_the_bound_molecule_e": -0.3, "binding_energy_eV": {"r²SCAN+rVV10": -1.24, "rev-vdW-DF2": -0.72, "optB88-vdW": -0.78, "spread": "0.52 eV (42%)"}, "vibrations": "calculated", "desorption": {"log10_prefactor_per_second_at_250_C": 16.5, "log10_rate_constant_per_second": {"r²SCAN+rVV10": [3.0, 5.6, 7.4], "rev-vdW-DF2": [9.2, 10.6, 11.6], "optB88-vdW": [8.5, 10.1, 11.1], "spread": [6.2, 5.0, 4.2]}}}, "fastest_reaction_by_r²SCAN+rVV10_at_250_C": {"equation": "HfCl₄ → HfCl₃* + Cl*", "doubts": ["Some of these results are doubtful; see the notes after them."], "sort": "scission of its Hf–Cl bond", "lengths_at_its_top_Å": {"Hf–Cl, parting": 2.95}, "bader_charge_of_the_gas's_atoms_at_its_end_e": -0.21, "barrier_eV": {"r²SCAN+rVV10": 0.13, "rev-vdW-DF2": 0.08, "optB88-vdW": 0.08, "spread": "0.05 eV (38%)"}, "top_eV": {"r²SCAN+rVV10": -1.11, "rev-vdW-DF2": -0.64, "optB88-vdW": -0.7, "spread": "0.47 eV (42%)"}, "reaction_energy_eV": {"r²SCAN+rVV10": -1.19, "rev-vdW-DF2": -0.71, "optB88-vdW": -0.77, "spread": "0.48 eV (40%)"}, "vibrations": "calculated", "log10_prefactor_per_second_at_250_C": 12.8, "notes_on_the_results": {"doubts": ["By r²SCAN+rVV10 at 250 °C its product mostly falls back, so its rate rests on the assumed further step, and would be higher if that is quicker, as when its parts move apart on the metal or one of them desorbs."]}}, "log10_rate_of_the_fastest_reaction_per_site_per_second": {"r²SCAN+rVV10": [0.0, -1.4, -3.1], "rev-vdW-DF2": [-4.6, -6.1, -7.0], "optB88-vdW": [-3.9, -5.5, -6.5], "spread": [4.6, 4.7, 3.9]}}, "HfO₂": {"cell": "1.19 nm², 105 atoms before the gas, 1×1 k-points and 540 eV", "whole_molecule": {"held_by": "2 bonds between its Hf and the face's O, 1 bond between its Cl and the face's Hf and 2 hydrogen bonds between its Cl and the face's H", "shortest_distances_Å": {"its Hf to the face's O": 2.13, "its Cl to the face's Hf": 2.75, "its Cl to the face's H": 2.24}, "its_most_stretched_bond": "Hf–Cl, by 9%", "bader_charge_of_the_bound_molecule_e": -0.12, "binding_energy_eV": {"r²SCAN+rVV10": -2.85, "rev-vdW-DF2": -2.36, "optB88-vdW": -2.59, "HSE06-D3(BJ)": -3.03, "ωB97M-V": -3.01, "spread": "0.67 eV (24%)"}, "vibrations": "calculated", "desorption": {"log10_prefactor_per_second_at_250_C": 17.6, "log10_rate_constant_per_second": {"r²SCAN+rVV10": [-15.0, -8.7, -4.5], "rev-vdW-DF2": [-9.2, -4.1, -0.6], "optB88-vdW": [-11.9, -6.3, -2.5], "HSE06-D3(BJ)": [-17.2, -10.5, -6.0], "ωB97M-V": [-16.9, -10.3, -5.9], "spread": [8.0, 6.4, 5.4]}}}, "fastest_reaction_by_r²SCAN+rVV10_at_250_C": {"equation": "O–H* + HfCl₄ → O–HfCl₃* + HCl", "sort": "exchange of its Cl with the face's O–H", "lengths_at_its_top_Å": {"O–H, parting": 1.39, "H–Cl, forming": 1.43, "Hf–O, forming": 1.88}, "barrier_eV": {"r²SCAN+rVV10": 1.2, "rev-vdW-DF2": 1.05, "optB88-vdW": 1.1, "HSE06-D3(BJ)": 1.26, "ωB97M-V": 1.41, "spread": "0.36 eV (30%)"}, "top_eV": {"r²SCAN+rVV10": -1.64, "rev-vdW-DF2": -1.31, "optB88-vdW": -1.49, "HSE06-D3(BJ)": -1.77, "ωB97M-V": -1.6, "spread": "0.46 eV (28%)"}, "reaction_energy_with_the_by_product_in_the_gas_eV": {"r²SCAN+rVV10": -1.53, "rev-vdW-DF2": -1.23, "optB88-vdW": -1.38, "HSE06-D3(BJ)": -1.68, "ωB97M-V": -1.65, "spread": "0.45 eV (29%)"}, "desorption_barrier_of_the_by_product_eV": {"r²SCAN+rVV10": 0.39, "rev-vdW-DF2": 0.37, "optB88-vdW": 0.41, "HSE06-D3(BJ)": 0.42, "ωB97M-V": 0.34, "spread": "0.08 eV (21%)"}, "vibrations": "calculated", "log10_prefactor_per_second_at_250_C": 12.5}, "log10_rate_of_the_fastest_reaction_per_site_per_second": {"r²SCAN+rVV10": [-0.6, 1.9, 3.5], "rev-vdW-DF2": [1.3, 3.3, 4.0], "optB88-vdW": [0.7, 2.9, 3.9], "HSE06-D3(BJ)": [-1.3, 1.3, 3.1], "ωB97M-V": [-1.5, 0.0, 2.0], "spread": [2.8, 3.3, 2.0]}, "other_reactions": [{"equation": "HfCl₄ → HfCl₃* + Cl*", "r²SCAN+rVV10": {"top_eV": -2.27, "reaction_energy_eV": -2.65}, "notes_on_the_results": {"doubts": ["At 250 °C its product mostly falls back."]}}]}}, "inhibitor_on_the_clean_surfaces": {"Cu(111)": {"cell": "1.48 nm², 108 atoms before the gas, 3×3 k-points and 540 eV", "whole_molecule": {"held_by": "no bond or hydrogen bond, going by distances", "shortest_distances_Å": {"its O to the face's Cu": 2.36}, "bader_charge_of_the_bound_molecule_e": -0.08, "binding_energy_eV": {"r²SCAN+rVV10": -1.01, "rev-vdW-DF2": -0.69, "optB88-vdW": -0.93, "spread": "0.32 eV (32%)"}, "vibrations": "calculated", "desorption": {"log10_prefactor_per_second_at_250_C": 17.1, "log10_rate_constant_per_second": {"r²SCAN+rVV10": [5.8, 8.0, 9.5], "rev-vdW-DF2": [9.6, 11.1, 12.0], "optB88-vdW": [6.7, 8.7, 10.1], "spread": [3.8, 3.1, 2.5]}}}, "fastest_reaction_by_r²SCAN+rVV10_at_250_C": {"equation": "Hthd → thd* + H*, by O–H scission", "doubts": ["Some of these results are doubtful; see the notes after them."], "sort": "scission of its O–H bond", "lengths_at_its_top_Å": {"O–H, parting": 1.37}, "bader_charge_of_the_gas's_atoms_at_its_end_e": -1.08, "barrier_eV": {"r²SCAN+rVV10": 1.04, "rev-vdW-DF2": 1.14, "optB88-vdW": 1.18, "spread": "0.14 eV (13%)"}, "top_eV": {"r²SCAN+rVV10": 0.03, "rev-vdW-DF2": 0.45, "optB88-vdW": 0.24, "spread": "0.42 eV"}, "reaction_energy_eV": {"r²SCAN+rVV10": -1.32, "rev-vdW-DF2": -0.55, "optB88-vdW": -0.76, "spread": "0.77 eV (58%)"}, "vibrations": "calculated", "log10_prefactor_per_second_at_250_C": 13.2, "notes_on_the_results": {"doubts": ["By r²SCAN+rVV10 at 250 °C its H could return within a second, so its rate holds only if that H is carried off."]}}, "log10_rate_of_the_fastest_reaction_per_site_per_second": {"r²SCAN+rVV10": [2.1, 1.9, 1.8], "rev-vdW-DF2": [-2.8, -2.1, -1.6], "optB88-vdW": [-0.4, -0.1, 0.1], "spread": [4.9, 4.0, 3.4]}, "other_reactions": [{"equation": "Hthd → C₁₁H₁₉O₂* + H*, by C–H scission", "r²SCAN+rVV10": {"top_eV": 0.36, "reaction_energy_eV": -0.39}}]}, "HfO₂": {"cell": "2.39 nm², 210 atoms before the gas, 1×1 k-points and 540 eV", "whole_molecule": {"held_by": "1 bond between its O and the face's Hf and 1 hydrogen bond between its H and the face's O", "shortest_distances_Å": {"its O to the face's Hf": 2.22, "its H to the face's O": 1.38}, "its_most_stretched_bond": "O–H, by 5%", "bader_charge_of_the_bound_molecule_e": -0.03, "binding_energy_eV": {"r²SCAN+rVV10": -1.7, "rev-vdW-DF2": -1.34, "optB88-vdW": -1.72, "HSE06-D3(BJ)": -1.77, "ωB97M-V": -1.76, "spread": "0.43 eV (25%)"}, "vibrations": "calculated", "desorption": {"log10_prefactor_per_second_at_250_C": 18.9, "log10_rate_constant_per_second": {"r²SCAN+rVV10": [-0.6, 5.7], "rev-vdW-DF2": [3.7, 6.6, 8.6], "optB88-vdW": [-0.8, 3.0, 5.5], "HSE06-D3(BJ)": [-1.4, 2.5], "ωB97M-V": [-1.2, 2.6]}}}, "fastest_reaction_by_r²SCAN+rVV10_at_250_C": {"equation": "OH* + Hthd → thd* + H₂O", "doubts": ["Some of these results are doubtful; see the notes after them."], "sort": "condensation of its O–H with the face's O–H group", "desorption_barrier_of_the_by_product_eV": {"r²SCAN+rVV10": 0.92, "rev-vdW-DF2": 0.86, "optB88-vdW": 0.91, "HSE06-D3(BJ)": 0.88, "ωB97M-V": 0.88, "spread": "0.06 eV (7%)"}, "vibrations": "calculated and estimated", "notes_on_the_results": {"doubts": ["No barrier was found on the path to its product, so its rate is an upper limit."]}}, "log10_rate_of_the_fastest_reaction_per_site_per_second": {"rev-vdW-DF2": [4.0, 4.7, 4.3], "optB88-vdW": [3.7], "HSE06-D3(BJ)": [4.5], "ωB97M-V": [4.3]}, "other_reactions": [{"equation": "Hthd → thd* + H*, by O–H scission", "doubts": ["Some of these results are doubtful; see the notes after them."], "r²SCAN+rVV10": {"top_eV": -1.7, "reaction_energy_eV": -1.81}, "notes_on_the_results": {"doubts": ["At 250 °C its product mostly falls back.", "Another proposed path, which might be lower, came to nothing in DFT.", "Its top has no imaginary vibration among the atoms that were moved, so it's very flat, or needs more of the face to move."]}}]}}, "inhibitor_layers": {"Cu(111)": {"form": "a layer of C₁₁H₁₉O₂ from Hthd, held by O–Cu bonds (Hthd → C₁₁H₁₉O₂* + ½ H₂)", "molecules_in_the_cell": 2, "molecules_per_nm2": 1.3, "height_Å": 5.8, "bonds_to_the_face": {"O–Cu": {"for_each_molecule": 4.0, "mean_Å": 2.15}}, "share_of_the_face_hidden_from_above": 0.73, "widest_opening_from_above_Å": 2.8, "widest_opening_with_one_missing_Å": 7.9, "energy_of_adding_the_first_eV": {"r²SCAN+rVV10": -1.0, "rev-vdW-DF2": -0.41}, "loss_by_H₂O": {"equation": "C₁₁H₁₉O₂* + H₂O → Hthd + OH*", "doubts": ["Some of these results are doubtful; see the notes after them."], "top_eV": {"r²SCAN+rVV10": -0.28, "rev-vdW-DF2": -0.34, "optB88-vdW": -0.38, "spread": "0.10 eV (36%)"}, "note": "In r²SCAN+rVV10 its top is crossed far faster than this, and the rate is set by the escape of what leaves.", "reaction_energy_with_the_by_product_adsorbed_eV": {"r²SCAN+rVV10": -0.29, "rev-vdW-DF2": -0.37, "optB88-vdW": -0.41, "spread": "0.12 eV (41%)"}, "reaction_energy_with_the_by_product_in_the_gas_eV": {"r²SCAN+rVV10": 0.67, "rev-vdW-DF2": 0.37}, "vibrations": "calculated", "log10_rate_per_molecule_per_second": {"r²SCAN+rVV10": [-1.3, 0.2, 1.2], "rev-vdW-DF2": [2.3, 3.1, 3.6], "optB88-vdW": [-1.4, 0.1, 1.1], "spread": [3.7, 3.0, 2.5]}, "notes_on_the_results": {"doubts": ["This is of H₂O's binding. The face has rearranged under the bound molecule, in that 3 of its Cu–O bonds parted. The binding includes that, and no barrier to it was searched for."]}}}, "HfO₂": {"form": "a layer of C₁₁H₁₉O₂ from Hthd, held by O–Hf bonds, in place of some of the face's OH (Hthd + OH* → C₁₁H₁₉O₂* + H₂O)", "molecules_in_the_cell": 2, "molecules_per_nm2": 1.7, "height_Å": 4.7, "bonds_to_the_face": {"O–Hf": {"for_each_molecule": 2.0, "mean_Å": 2.19}}, "hydrogen_bonds": {"the face's O–H to its O": {"for_each_molecule": 1.0, "mean_Å": 2.18}}, "share_of_the_face_hidden_from_above": 0.89, "widest_opening_from_above_Å": 1.5, "face's_protons_left_in_the_cell": {"O–H": 6}, "energy_of_adding_the_first_eV": {"r²SCAN+rVV10": -0.89, "rev-vdW-DF2": -0.72, "optB88-vdW": -0.99, "HSE06-D3(BJ)": -0.93, "ωB97M-V": -1.01, "spread": "0.29 eV (33%)"}, "loss_by_heat": {"equation": "C₁₁H₁₉O₂* + H* → Hthd", "top_eV": {"r²SCAN+rVV10": 1.27, "rev-vdW-DF2": 1.21, "optB88-vdW": 1.2, "HSE06-D3(BJ)": 1.32, "ωB97M-V": 1.3, "spread": "0.12 eV (9%)"}, "reaction_energy_with_the_by_product_in_the_gas_eV": {"r²SCAN+rVV10": 2.06, "rev-vdW-DF2": 1.81, "optB88-vdW": 2.26, "HSE06-D3(BJ)": 1.99, "ωB97M-V": 2.22, "spread": "0.45 eV (22%)"}, "vibrations": "calculated", "log10_rate_per_molecule_per_second": {"r²SCAN+rVV10": [-4.2, 0.2, 2.9], "rev-vdW-DF2": [-1.4, 1.8, 3.6], "optB88-vdW": [-6.6, -1.7, 1.6], "HSE06-D3(BJ)": [-3.4, 0.5, 2.6], "ωB97M-V": [-6.1, -1.3, 1.9], "spread": [3.5, 2.0]}}, "loss_by_H₂O": {"equation": "C₁₁H₁₉O₂* + H₂O → Hthd + OH*", "doubts": ["Some of these results are doubtful; see the notes after them."], "top_eV": {"r²SCAN+rVV10": 0.69, "rev-vdW-DF2": 0.81, "optB88-vdW": 0.75, "HSE06-D3(BJ)": 0.89, "ωB97M-V": 0.7, "spread": "0.20 eV (29%)"}, "reaction_energy_with_the_by_product_in_the_gas_eV": {"r²SCAN+rVV10": 1.14, "rev-vdW-DF2": 0.99, "optB88-vdW": 1.38, "HSE06-D3(BJ)": 1.14, "ωB97M-V": 1.37, "spread": "0.39 eV (34%)"}, "vibrations": "calculated", "log10_rate_per_molecule_per_second": {"rev-vdW-DF2": [-9.2, -6.9, -5.5], "optB88-vdW": [-9.5, -6.3, -5.0], "HSE06-D3(BJ)": [-10.2, -7.7, -6.2], "ωB97M-V": [-9.7, -6.0, -4.6]}, "notes_on_the_results": {"doubts": ["On its path the molecule comes near its periodic image, so the values include that contact."]}}}}, "precursor_on_a_full_layer": {"Cu(111)": {"cell": "1.48 nm², with 172 atoms in the slab and its layer, 2×2 k-points and a cutoff of 540 eV", "doubts": ["Some of these results are doubtful; see the notes after them."], "not_searched": ["No further reaction was searched, since in the learned potential the precursor reacts freely with the face itself."], "whole_molecule": {"held_by": "no bond or hydrogen bond, going by distances", "shortest_distances_Å": {"its Cl to the face's Cu": 3.51}, "height_of_its_Hf_above_the_undisturbed_layer's_highest_heavy_atom_Å": 0.4, "bader_charge_of_the_bound_molecule_e": -0.03, "binding_energy_eV": {"r²SCAN+rVV10": -0.55, "rev-vdW-DF2": -0.48, "optB88-vdW": -0.75, "spread": "0.27 eV (49%)"}, "vibrations": "estimated", "desorption": {"log10_prefactor_per_second_at_250_C": 16.5, "log10_rate_constant_per_second": {"r²SCAN+rVV10": [11.3, 12.3, 13.0], "rev-vdW-DF2": [12.0, 12.9, "at once"], "optB88-vdW": [8.8, 10.3, 11.3], "spread": [2.6, null]}}}, "fastest_reaction_by_r²SCAN+rVV10_at_250_C": {"equation": "HfCl₄ → HfCl₃* + Cl*", "doubts": ["Some of these results are doubtful; see the notes after them."], "sort": "scission of its Hf–Cl bond", "lengths_at_its_top_Å": {"Hf–Cl, parting": 3.12}, "barrier_eV": "Its top lies below the bound state that is given.", "top_eV": {"r²SCAN+rVV10": -2.61, "rev-vdW-DF2": -2.22, "optB88-vdW": -2.37, "spread": "0.39 eV (15%)"}, "vibrations": "from the clean face and estimated", "notes_on_the_results": {"doubts": ["Its saddle wasn't followed down to the reactants and the products.", "The search moved inhibitors by up to 2.2 Å across the face, and the energies include that. No barrier to those moves was calculated, so the layer may block more than this shows.", "Other bonds changed too, or an inhibitor was pushed up, and the energies include that."]}}, "log10_rate_of_the_fastest_reaction_per_site_per_second": {"r²SCAN+rVV10": [4.2, 4.1, 4.1], "rev-vdW-DF2": [4.2, 4.1, 4.1], "optB88-vdW": [4.2, 4.1, 4.1], "spread": [0.0, 0.0, 0.0]}, "notes_on_the_results": {"doubts": ["The search moved inhibitors by up to 1.8 Å across the face, and the energies include that. No barrier to those moves was calculated, so the layer may block more than this shows."]}}, "HfO₂": {"note": "These take the layer as given, though r²SCAN+rVV10 doesn't show it to stay at 250 or 350 °C.", "cell": "1.19 nm², with 165 atoms in the slab and its layer, 1×1 k-points and a cutoff of 540 eV", "whole_molecule": {"held_by": "no bond or hydrogen bond, going by distances", "shortest_distances_Å": {"its Hf to an inhibitor's H": 3.09}, "height_of_its_Hf_above_the_undisturbed_layer's_highest_heavy_atom_Å": -0.1, "bader_charge_of_the_bound_molecule_e": 0.0, "binding_energy_eV": {"r²SCAN+rVV10": -0.43, "rev-vdW-DF2": -0.35, "optB88-vdW": -0.59, "HSE06-D3(BJ)": -0.6, "ωB97M-V": -0.54, "spread": "0.25 eV (58%)"}, "vibrations": "estimated", "desorption": {"log10_rate_constant_per_second": {"r²SCAN+rVV10": [12.6, "at once", "at once"], "rev-vdW-DF2": ["at once", "at once", "at once"], "optB88-vdW": [10.8, 11.9, 12.6], "HSE06-D3(BJ)": [10.7, 11.8, 12.6], "ωB97M-V": [11.3, 12.3, 13.0]}}}, "fastest_reaction_by_r²SCAN+rVV10_at_250_C": {"equation": "[C₁₁H₁₉O₂]* + HfCl₄ → Cl* + [C₁₁H₁₉O₂]HfCl₃*, where the inhibitor's group is in square brackets", "doubts": ["Some of these results are doubtful; see the notes after them."], "sort": "an attack at the O that anchors the inhibitor, with a ligand going to the face's Hf", "lengths_at_its_top_Å": {"Hf–Cl, parting": 2.43, "Hf–O, forming": 2.36, "Cl–Hf, forming": 3.63}, "barrier_eV": {"r²SCAN+rVV10": 0.22, "rev-vdW-DF2": 0.55, "optB88-vdW": 0.46, "HSE06-D3(BJ)": 0.21, "ωB97M-V": -0.05, "spread": "0.60 eV (273%)"}, "top_eV": {"r²SCAN+rVV10": -0.21, "rev-vdW-DF2": 0.2, "optB88-vdW": -0.13, "HSE06-D3(BJ)": -0.38, "ωB97M-V": -0.6, "spread": "0.80 eV (381%)"}, "vibrations": "estimated", "log10_prefactor_per_second_at_250_C": 11.4, "notes_on_the_results": {"doubts": ["By r²SCAN+rVV10 at 250 °C its product mostly falls back, so its rate rests on the assumed further step, and would be higher if that is quicker.", "Its saddle wasn't followed down to the reactants and the products.", "Its saddle is so flat that the precursor's and the reacting atoms' vibrations show no unstable mode, so it may be only a shoulder.", "Other bonds changed too, or an inhibitor was pushed up, and the energies include that."]}}, "log10_rate_of_the_fastest_reaction_per_site_per_second": {"r²SCAN+rVV10": [-1.4, -3.7], "rev-vdW-DF2": [-6.8, -7.7, -6.7], "optB88-vdW": [-2.9, -4.7, -4.1], "HSE06-D3(BJ)": [1.3, -1.5, -3.4], "ωB97M-V": [2.9, -0.2, -2.3]}, "other_reactions": [{"equation": "O–H* + HfCl₄ → O–HfCl₃* + HCl", "doubts": ["Some of these results are doubtful; see the notes after them."], "r²SCAN+rVV10": {"top_eV": 0.6, "reaction_energy_with_the_by_product_in_the_gas_eV": 0.84}, "notes_on_the_results": {"doubts": ["Its saddle wasn't followed down to the reactants and the products.", "In DFT its products didn't keep the equation's bonds while they lay together on the surface, so only their energy apart is given.", "The search drew one of the face's own O atoms 2.0 Å up, and the energies include that. No barrier to that was calculated.", "Other bonds changed too, or an inhibitor was pushed up, and the energies include that."]}}]}}, "precursor_on_a_layer_with_one_molecule_missing": {"Cu(111)": {"cell": "1.48 nm², with 140 atoms in the slab and its layer, 2×2 k-points and a cutoff of 540 eV", "not_searched": ["No further reaction was searched, since in the learned potential the precursor reacts freely with the face itself."], "whole_molecule": {"held_by": "bonding of its Hf to the face's Cu and bonding of its Cl to the face's Cu", "shortest_distances_Å": {"its Hf to the face's Cu": 2.58, "its Cl to the face's Cu": 2.44}, "height_of_its_Hf_above_the_undisturbed_layer's_highest_heavy_atom_Å": -2.8, "bader_charge_of_the_bound_molecule_e": -0.34, "binding_energy_eV": {"r²SCAN+rVV10": -1.51, "rev-vdW-DF2": -1.04, "optB88-vdW": -1.18, "spread": "0.47 eV (31%)"}, "vibrations": "estimated", "desorption": {"log10_prefactor_per_second_at_250_C": 16.8, "log10_rate_constant_per_second": {"r²SCAN+rVV10": [-0.4, 2.9], "rev-vdW-DF2": [7.4, 8.9], "optB88-vdW": [3.5, 6.1, 7.8]}}}, "fastest_reaction_by_r²SCAN+rVV10_at_250_C": {"equation": "HfCl₄ → HfCl₃* + Cl*", "doubts": ["Some of these results are doubtful; see the notes after them."], "sort": "scission of its Hf–Cl bond", "lengths_at_its_top_Å": {"Hf–Cl, parting": 3.17}, "barrier_eV": {"r²SCAN+rVV10": 0.13, "rev-vdW-DF2": 0.13, "optB88-vdW": 0.15, "spread": "0.02 eV (15%)"}, "top_eV": {"r²SCAN+rVV10": -1.38, "rev-vdW-DF2": -0.91, "optB88-vdW": -1.03, "spread": "0.47 eV (34%)"}, "reaction_energy_eV": {"r²SCAN+rVV10": -1.49, "rev-vdW-DF2": -0.98, "optB88-vdW": -1.11, "spread": "0.51 eV (34%)"}, "vibrations": "from the clean face and estimated", "log10_prefactor_per_second_at_250_C": 13.1, "notes_on_the_results": {"doubts": ["By r²SCAN+rVV10 at 250 °C its product mostly falls back, so its rate rests on the assumed further step, and would be higher if that is quicker, as when its parts move apart on the metal or one of them desorbs."]}}, "log10_rate_of_the_fastest_reaction_per_site_per_second": {"r²SCAN+rVV10": [0.0, 0.2, -0.8], "rev-vdW-DF2": [-1.4, -3.4, -4.8], "optB88-vdW": [-0.5, -2.2, -3.7], "spread": [1.4, 3.6, 4.0]}}, "HfO₂": {"note": "These take the layer as given, though r²SCAN+rVV10 doesn't show it to stay at 250 or 350 °C.", "cell": "1.19 nm², with 135 atoms in the slab and its layer, 1×1 k-points and a cutoff of 540 eV", "not_searched": ["The products of an attack at the O that anchors the inhibitor, with a ligand going to the face's Hf didn't keep their bonds as DFT relaxed them."], "whole_molecule": {"held_by": "bonding of its Hf to the face's O, bonding of its Cl to the face's Hf and hydrogen bonding of its Cl to the face's H", "shortest_distances_Å": {"its Cl to the face's Hf": 2.7, "its Hf to the face's O": 2.08}, "height_of_its_Hf_above_the_undisturbed_layer's_highest_heavy_atom_Å": -4.9, "bader_charge_of_the_bound_molecule_e": -0.2, "binding_energy_eV": {"r²SCAN+rVV10": -2.67, "rev-vdW-DF2": -2.17, "optB88-vdW": -2.49, "HSE06-D3(BJ)": -3.01, "ωB97M-V": -2.96, "spread": "0.84 eV (31%)"}, "vibrations": "estimated", "desorption": {"log10_prefactor_per_second_at_250_C": 18.2, "log10_rate_constant_per_second": {"r²SCAN+rVV10": [-13.4, -7.4, -3.3], "rev-vdW-DF2": [-7.5, -2.6, 0.8], "optB88-vdW": [-11.3, -5.7, -1.8], "HSE06-D3(BJ)": [-17.5, -10.6, -6.0], "ωB97M-V": [-16.8, -10.1, -5.6], "spread": [10.0, 8.0, 6.8]}}}, "fastest_reaction_by_r²SCAN+rVV10_at_250_C": {"equation": "O–H* + HfCl₄ → O–HfCl₃* + HCl", "doubts": ["Some of these results are doubtful; see the notes after them."], "sort": "exchange of its Cl with the face's O–H", "lengths_at_its_top_Å": {"O–H, parting": 2.21, "H–Cl, forming": 1.31, "Hf–O, forming": 2.07}, "barrier_eV": {"r²SCAN+rVV10": 0.77, "rev-vdW-DF2": 0.56, "optB88-vdW": 0.57, "HSE06-D3(BJ)": 0.84, "ωB97M-V": 0.8, "spread": "0.28 eV (36%)"}, "top_eV": {"r²SCAN+rVV10": -1.9, "rev-vdW-DF2": -1.61, "optB88-vdW": -1.92, "HSE06-D3(BJ)": -2.17, "ωB97M-V": -2.16, "spread": "0.56 eV (29%)"}, "reaction_energy_with_the_by_product_in_the_gas_eV": {"r²SCAN+rVV10": -1.39, "rev-vdW-DF2": -1.14, "optB88-vdW": -1.39, "HSE06-D3(BJ)": -1.66, "ωB97M-V": -1.68, "spread": "0.54 eV (39%)"}, "vibrations": "from the clean face and estimated", "log10_prefactor_per_second_at_250_C": 13.1, "notes_on_the_results": {"doubts": ["Its saddle wasn't followed down to the reactants and the products.", "In the learned potential its products didn't keep the equation's bonds while they lay together on the surface, so only their energy apart is given."]}}, "log10_rate_of_the_fastest_reaction_per_site_per_second": {"r²SCAN+rVV10": [1.6, 3.9, 4.1], "rev-vdW-DF2": [4.0, 4.1, 4.1], "optB88-vdW": [3.6, 4.1, 4.1], "HSE06-D3(BJ)": [0.8, 3.6, 4.1], "ωB97M-V": [1.8, 4.0, 4.1], "spread": [0.5, 0.0]}, "other_reactions": [{"equation": "HfCl₄ → HfCl₃* + Cl*", "r²SCAN+rVV10": {"top_eV": -2.31, "reaction_energy_eV": -2.83}, "notes_on_the_results": {"doubts": ["At 250 °C its product mostly falls back."]}}]}}, "comparison": {"about": "These are calculated steps on ideal slabs, and no forecast of whether or where a film grows, even where the methods agree. A rule that we built on such steps called 22 of 50 published cases of selective deposition rightly (44%), where always saying “no selectivity” gets 25. What follows comes from the same states as the rates above. The precursor's uptake is how often an empty site gains it for at least a second. Where the bound molecule stays that long, every collision is assumed to count, less any that a calculated saddle before that state turns back. Otherwise it's the collisions times the chance of its likeliest reaction that leaves its central atom there. It has a range where a product can fall back or carry that atom off, or where the whole molecule, if it ignored its neighbours, would fill most sites but leaves within a second, as the further step that uses that state up takes a second or no time. Where r²SCAN+rVV10 has a by-product leave within that second, its calculated exit is the further step, and gives no range. By our own criterion the inhibitor stays where a lone molecule takes the layer's form within 100 s at 100 Pa, and then can't return to the gas within a second. A form that loses an H to a metal, or an acidic one to a bare metallic nitride's N or a metal's adsorbed O (whose hop to the metal is assumed), stays instead unless it's over 0.2 eV uphill in free energy, with that H adsorbed or gone as H₂ at 0.1 Pa, and always where we lack the H's energy. The layer is then taken to be complete, unless heat removes one of its molecules, or takes one over the top of a scission on a metal (other than a β hydrogen's), within a second, which may only thin it, and the precursor then has no rate. Nor has it where a form that wouldn't last crosses such a top, or loses one of two fragments other than H, sooner than it returns to the gas. Otherwise, where no form stays the surface is taken to be clean, though a few molecules may still break there, and where only another form does, whose layer wasn't calculated, the precursor has no rate. A layer is full by our own cut-off on what a further molecule gains, and a missing molecule's site is as it was before the inhibitor came. Further bonds, cross-links and reactions of a molecule's leftover ligands are left out, and only a few sorts of loss were searched. A form that has given off a by-product is assumed not to return, though on a hydroxylated oxide it might, by taking a neighbouring OH's proton.", "the_inhibitor's_fate": {"Cu(111)": {"note": "These leave out its decomposition, which has no calculated rate.", "r²SCAN+rVV10": ["stays unless it decomposes", "stays unless it decomposes", "stays unless it decomposes"], "rev-vdW-DF2": ["reacts too slowly to stay", "doesn't stay", "doesn't stay"], "optB88-vdW": ["stays unless it decomposes", "stays unless it decomposes", "stays unless it decomposes"]}, "HfO₂": {"r²SCAN+rVV10": ["stays", "thins or decomposes", "thins or decomposes"], "rev-vdW-DF2": ["stays", "thins or decomposes", "thins or decomposes"], "optB88-vdW": ["stays", "stays", "thins or decomposes"], "HSE06-D3(BJ)": ["stays", "thins or decomposes", "thins or decomposes"], "ωB97M-V": ["stays", "stays", "thins or decomposes"]}}, "log10_of_the_precursor's_uptake_on_Cu(111)_over_that_on_HfO₂": {"without the inhibitor": {"r²SCAN+rVV10": ["-3.0 to 0.0", "-5.5 to 0.0", "-7.2 to 0.0"], "rev-vdW-DF2": ["-8.8 to 0.0", "-10.2 to 0.0", "-11.1 to -0.1"], "optB88-vdW": ["-8.1 to 0.0", "-9.6 to 0.0", "-10.6 to 0.0"], "spread": [5.8, 4.7, 3.9]}}, "at_250_C": {"the inhibitor": "By r²SCAN+rVV10, on Cu(111) the inhibitor stays unless it decomposes, and on HfO₂ it thins or decomposes. On Cu(111) the layer's form lasts only if the H that it loses is carried off. On Cu(111) H₂O removes a better-held molecule of the layer in about 10^0 s (C₁₁H₁₉O₂* + H₂O → Hthd + OH*, +0.7 eV). What that leaves can differ from the calculated gap. On Cu(111) no rate is given for the layer's loss by heat. On HfO₂ heat removes a better-held molecule of the layer in about 10^0 s (C₁₁H₁₉O₂* + H* → Hthd, +2.1 eV). What that leaves can differ from the calculated gap. By rev-vdW-DF2, on Cu(111) it doesn't stay. By optB88-vdW and ωB97M-V, on HfO₂ it stays.", "without the inhibitor": "By r²SCAN+rVV10, on Cu(111) the precursor is taken up by reacting (HfCl₄ → HfCl₃* + Cl*), at about 10^-1 s⁻¹, or at about 10^4 s⁻¹ if that product, which can fall back, is used up at once. On HfO₂ the precursor binds by 2.8 eV and stays, and is assumed to be taken up at every collision, which is an upper limit, as any barrier on its way in is left out. Its calculated uptake is left undecided between the two by all 3 methods."}}, "run_times": {"about": "Measured hours of all the calculations that this pair draws on, most of which other records share. A card is a GPU.", "programs": ["dft", "dft", "PET-MAD-S 1.6.0", "dft-python", "simple-dftd3 1.7"], "r²SCAN+rVV10": {"core_hours": 2331.6}, "rev-vdW-DF2": {"core_hours": 147.76}, "optB88-vdW": {"core_hours": 184.7}, "HSE06-D3(BJ)": {"core_hours": 95.34, "card_hours": 0.16}, "ωB97M-V": {"core_hours": 300.69, "card_hours": 0.47}, "searches, and other runs": {"core_hours": 699.32, "card_hours": 0.29}}}